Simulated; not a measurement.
{"formula": "Fr2AgMoCl6", "space_group": "Fm-3m", "property": "orbital make-up of the electronic states", "method": {"name": "r²SCAN+U+rVV10 (U = 2.7 eV on Mo), with Löwdin's projections of the states", "program": "our DFT code", "known_error": "In our tests on eleven compounds of Cr to Ni, VASP's U, which acts on other orbitals than our DFT code's, gave the d states 1 to 9 points more of the valence edge, in one made the lowest empty state another band's, and moved the d states' centre up by up to 0.4 eV and the anion's p down by up to 0.6 in the five where those were compared, while another choice of orbitals often changes a share by 10 to 60% of itself."}, "notes": ["Our DFT code projects the states on free atoms' orbitals, made orthogonal by Löwdin's method, and our own script averages over energy, so counts and shares are approximate.", "A shell's centre is the mean energy of the middle 80% of its filled states, over all its element's atoms, and its marks are the means around their 10% and 90% points. Its count includes its share of the bonds, so a formally empty shell has one too.", "Energies are from the valence-band top, and states are counted down to −12 eV, or −17 for Mo 4d and Cl 3p. A shell may have gaps between its marks, so its centre is a mean and needn't be a level. Weight in a distant band can pull a mark far out, and the centre too.", "The U lowers the filled states of the shell that it acts on and raises the empty ones, so these figures depend on its size.", "The shares of the highest filled and the lowest empty state are means over any states that are degenerate with them. Those within 0.3 eV can differ, since a flatter band nearby can outweigh that state.", "The rest of the states lies in shells that aren't named, such as most elements' outer s, or in no orbital, as between the atoms. At the lowest empty state it is so large that the named shells are a poor description. Most metals' empty p shells aren't projected on, so their neighbours' counts and shares take in part of that weight.", "The values leave out spin–orbit coupling.", "The remaining notes are on the crystal's structure and ground state.", "Nearly all the compounds of Fr from which the hull is built are copies of like elements' compounds, so a missing competing phase is likelier than usual.", "r²SCAN+U+rVV10 can choose the wrong magnetic order, or give one to a crystal that really has none."], "caution": "The crystal's structure or ground state is in some doubt; see the notes after the results.", "structure": {"cell": {"a": 10.392}, "sites": [["Fr", "8c", 0.25, 0.25, 0.25], ["Ag", "4a", 0, 0, 0], ["Mo", "4b", 0.5, 0.5, 0.5], ["Cl", "24e", 0.261, 0, 0]], "relaxed_in": "r²SCAN+U+rVV10 (U = 2.7 eV on Mo)", "starting_structure": "a guess, made by putting other elements into another crystal's structure, with its cell estimated from like compounds, by learned potentials and a fit to DFT's volumes"}, "values": {"filled_shells": {"Ag 4d": {"electrons_per_atom": 9.9, "centre_eV": -1.66, "lower_mark_eV": -3.3, "upper_mark_eV": -0.5}, "Mo 4d": {"electrons_per_atom": 4.5, "centre_eV": -2.38, "lower_mark_eV": null, "upper_mark_eV": -0.1}, "Cl 3p": {"electrons_per_atom": 5.6, "centre_eV": -2.08, "lower_mark_eV": -4.0, "upper_mark_eV": -0.7}}, "shares_within_0.3_eV_of_the_valence_band_top_percent": {"Cl 3p": 50, "Mo 4d": 34, "Ag 4d": 14, "the rest": 3}, "shares_within_0.3_eV_of_the_conduction_band_bottom_percent": {"Mo 4d": 52, "Cl 3p": 10, "Ag 4d": 1, "the rest": 38}, "shares_of_the_highest_filled_state_percent": {"Cl 3p": 54, "Mo 4d": 44, "the rest": 2}, "shares_of_the_lowest_empty_state_percent": {"Mo 4d": 52, "Cl 3p": 6, "Ag 4d": 1, "the rest": 41}}, "ground_state": {"method": "r²SCAN+U+rVV10", "program": "our DFT code", "energy_above_hull_meV_per_atom": 0, "magnetic_order": "antiferromagnetic"}, "notes_on_the_results": {"notes": ["Part of Mo 4d lies far down, among the s bands, which pull its lower mark down to −6.1 eV, so that isn't given as a value.", "The remaining notes are on the crystal's structure and ground state.", "The gap in r²SCAN+U+rVV10 may be too narrow, but a U on Mo or W can also open a gap in a crystal that is really a metal."]}, "run_times": {"this_property": ["Our DFT code, r²SCAN+U+rVV10 single point with density of states (20 atoms, 48 k-points, 384-point k-mesh for the density of states, spin-polarised): 61 s on 16 vCPUs (Intel Xeon)."]}}